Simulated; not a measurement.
{"formula": "YSc3O6", "space_group": "P2_1/m", "property": "point defect", "of": {"defect": "Zr on Sc's site", "site": ["Sc", "2e", 0.677, 0.25, 0.0091]}, "method": {"name": "r²SCAN supercell at one k-point, searched from several starting structures in PBEsol, corrected for its size, and set against HSE06's band edges", "program": "VASP 6.6.1, with our DFT code for the band edges and the permittivity, and pydefect 0.10.1 for the correction", "known_error": "Twenty donors' levels were 0.15 eV from measured ones on average, but the seven deeper than 0.1 eV were 0.4 off and the worst 1.4; formation energies were 0.5 eV off for Schottky and Frenkel pairs, nearly all in halides, and a like calculation of neutral oxygen vacancies was 0.8 eV off."}, "notes": ["The remaining notes are on the crystal's structure and ground state.", "The gap in r²SCAN is typically 20 to 30% too narrow, by our tests."], "caution": "Some of these results are doubtful; see the notes after them.", "structure": {"cell": {"a": 8.65, "b": 3.183, "c": 8.791, "beta": 108.04}, "sites": [["Y", "2e", 0.0567, 0.25, 0.1948], ["Sc", "2e", 0.1676, 0.25, 0.5907], ["Sc", "2e", 0.4519, 0.25, 0.3308], ["Sc", "2e", 0.677, 0.25, 0.0091], ["O", "2e", 0.1179, 0.25, 0.9559], ["O", "2e", 0.3975, 0.25, 0.5584], ["O", "2e", 0.465, 0.25, 0.102], ["O", "2e", 0.7219, 0.25, 0.7703], ["O", "2e", 0.7949, 0.25, 0.2573], ["O", "2e", 0.9243, 0.25, 0.5924]], "relaxed_in": "r²SCAN", "starting_structure": "a calculated one from the Alexandria database"}, "values": {"host_band_gap_eV": 4.27, "stable_charges": [1, 0], "transition_levels": [{"charges": "+1/0", "above_valence_band_eV": 4.23, "below_conduction_band_eV": 0.04, "kind": "shallow donor"}], "formation_energy_with_fermi_level_at_valence_band_top_eV": {"+1": -4.09, "0": 0.14}, "formation_energy_with_fermi_level_in_mid_gap_eV": -1.96, "growth_for_these_energies": {"favours_the_defect": "most", "chemical_potentials_from_elements_at_0_K_eV": {"Zr": -0.2, "Sc": -1.23}, "in_equilibrium_with": ["the phases into which the crystal would decompose, in its place", "solid Sc₂O₃ from the Materials Project", "solid ZrO (structure by analogy)", "solid Y₄Zr₃O₁₂ from the Materials Project"]}}, "ground_state": {"method": "r²SCAN", "program": "our DFT code", "energy_above_hull_meV_per_atom": 42, "magnetic_order": "none"}, "notes_on_the_results": {"notes": ["Charges from +1 to −1 were calculated, in a supercell of 80 atoms whose images lie 10.2 Å apart. There, at one mean-value k-point, away from Γ, VASP relaxed ten defect structures with PBEsol, and then, with r²SCAN, the best at each charge that the defect held. A relaxation stops, often at its first step in the second functional, once it is predicted to gain under 4 meV more in the first or 8 meV in the second, and that gain is counted. One that runs out of steps may have up to 50 meV left. The size correction (after Kumagai and Oba) uses a static permittivity of 18 to 22 by axis. Of three sites it is on the one that is lowest at a charge of +1, by 0.37 and 0.46 eV in PBEsol. Its other charges were started only there, and on another site its levels may differ.", "Aligned by the mean electrostatic potential, HSE06's valence-band top lies 0.70 eV below r²SCAN's, and its conduction-band bottom 0.37 eV above r²SCAN's, whose gap is 3.20 eV with the supercell's settings. Unless it is said below, a deep level stays put while those edges move, so its depth changes by that edge's shift.", "The level (+1/0) is shallow: no deeper state of its electron was found by a search that began in PBEsol, and a hydrogen-like model with a calculated band mass of 1 free-electron masses binds it by roughly 0.036 eV.", "At a charge of +1, it has 7 O at 2.07 to 2.27 Å, where Sc had 7 O at 2.06 to 2.33 Å.", "These energies put the crystal 42 meV per atom above its competing phases of other formulas, so it is taken as level with them, which narrows the chemical potentials' range or fixes them.", "Where Zr has a partly filled d or f shell, its levels are less sure, since r²SCAN misplaces such a shell. At a charge of −1 the extra electrons spread widely from each of the search's usual starting structures that settled in PBEsol, whose conduction band lies too low. So four distorted starting structures were relaxed again at a k-point where that band lies 0.21 eV higher. None gave a settled structure with those electrons localised in the gap. A DX centre isn't ruled out.", "O₂ is taken as no richer than at 1000 K and 1 bar, and all else is at 0 K. With the Fermi level less than 4.09 eV above the valence-band top its energy is below zero, so it would form until it had pushed the Fermi level back.", "Only the nearest neighbours are listed, so longer bonds may be left out. HSE06 often makes so wide a gap too narrow, by a few tenths of an eV or, in the widest, by over 2 eV, so levels may lie further from one edge or both than is given, and one just inside the true gap may be missed. The edges' error also passes into the formation energies of charged states, and of those with a shallow or localised carrier."]}, "run_times": {"this_property": ["Our DFT code, r²SCAN single point (20 atoms, 48 k-points): 11 s on 4 vCPUs (Intel Xeon 6975P-C).", "Our DFT code, HSE06 single point (20 atoms, 30 k-points): 38 s on 16 vCPUs (Intel Xeon).", "Our DFT code, r²SCAN single point with band energies (20 atoms, 84 k-points, bands at 4 k-points): 5 s on 16 vCPUs (AMD EPYC).", "Our DFT code, r²SCAN DFPT Γ-point phonons, permittivity and Born charges with their ground state (20 atoms, 48 k-points, further k-points of its own for the field's response): 5 s on one H100 GPU.", "pydefect, finite-size charge corrections, 12 runs: 2 to 3 s each on 4 vCPUs, summing to 31 s.", "Its runs, timed or not, include those on the perfect crystal, and any on an element, but not those behind its hull of competing phases."]}}